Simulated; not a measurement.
{"conductor": "Cu (fcc)", "boundary": "Σ3 (111)[1-10] symmetric tilt boundary (the coherent twin)", "disorientation_deg": 60.0, "guest": "S", "series": ["The resistance that guests add to the Σ3 (111)[1-10] symmetric tilt boundary of Cu (fcc)", "The resistance that S adds to conductors' grain boundaries"], "method": "Landauer transmission at zero bias between two semi-infinite perfect crystals, from plane-wave PAW DFT in our DFT code, in r²SCAN, PBEsol and LAK (the meta-GGA of Lebeda, Aschebrock and Kümmel), all on one structure. The junction's potential comes from a slab of 69 atoms, with about 15 Å or more of each crystal, k-points that span 38 Å or more, a Gaussian smearing of 0.1 eV and no search for lower electronic states. Each crystal's potential comes from a bulk run of its own. The plane waves fade out smoothly around 450 eV in r²SCAN, 360 eV in PBEsol and 570 eV in LAK. The conductance per area, G, is averaged over the electrons' energies at 300 K, with the atoms at rest, and is summed over 1,014 inequivalent k-points in r²SCAN, which the program refined. With G₁ and G₂ the perfect crystals' ballistic conductances, the specific resistance is 1/G − (1/G₁ + 1/G₂)/2, a formula that takes the arriving electrons' directions to be randomised. 1 fΩ m² is 10⁻¹⁵ Ω m². Those sizes and methods are of the cell with 6.02 guests per nm². The clean boundary has the same cutoffs, in its own repeat.", "structure_found_by": "The clean boundary is flat, ordered and at 0 K. 3,379 trials on interatomic potentials, ranked by the learned potential PET-MAD, proposed its forms. r²SCAN relaxed the best in a periodic bicrystal, whose boundaries are about 12 Å apart, and this is the lowest that ended soundly, or the simplest that ties with it. It was then set between two perfect crystals at r²SCAN's lattice, which were held at the offset of that bicrystal's grains, and r²SCAN relaxed the 19 Å between them again, in a slab with about 7 Å or more of each. At 1.51 guests per nm², a learned potential proposed the guest's sites, r²SCAN relaxed 3 of them, and the lowest sound one was taken. Each denser cell starts from that site in a smaller repeat, with no new search, so it needn't be the lowest form at its coverage, and whether it would form wasn't calculated. Every cell was relaxed as a bicrystal with guests at one of its two boundaries, whose grains could part and slide, and then between perfect crystals as the clean one was. The guests are an ordered array, and not a random one. The dilute guest had no moment over 0.1 μB, so no cell has spin.", "tests": "On 15 ordered grain boundaries in 11 conductors, 25 Å of each crystal in the slab changed the resistance by at most 0.5%. Relaxing a region about 10 Å thicker around each of those boundaries changed its resistance by at most 2%. As a second code, SIESTA with TBtrans repeated 200 of our smaller ordered boundaries in PBEsol, on the same structures and by the same formula. Of those, 95 had a guest, and 183 were drawn at random. It gave no result on 2 more. Our DFT code's whole resistance differed from SIESTA's by a median 1.3%, and by at most 20%. In seven null tests, in which the guest was the host's own atom in a shaken supercell, the resistance came within 1.5% of the clean boundary's, and our margin for a real change is twice that. Without the refined run, what the guests add in the main method moved by a median 0.2% of the clean boundary's resistance, and by at most 3%, in 51 cells of 19 cases. A null test at copper's coherent twin was then 3.6% off, so without that run the margin is 7% at a boundary that reflects under a tenth.", "lab_check": "We found no usable measurement of what a known amount of an impurity adds to a boundary's resistance. On elemental metals' clean boundaries this method missed its lab check, as in earlier studies, since real polycrystals resisted up to several times as much.", "the_dilute_site": {"about": "In r²SCAN, PBEsol and RPBE, on r²SCAN's structures, scaled to each method's lattice, at a fixed length and at 0 K. A negative energy favours the boundary over the guest's lowest site in the bulk. In 20 tests, twice the area moved such an energy by about 0.04 eV on average (3 to 6% of the mean size), and by 0.2 eV at most. The lab check above isn't of these energies.", "sort": "in place of Cu", "distance_from_the_boundary's_plane_A": 2.01, "segregation_energy_eV": {"r²SCAN": -0.01, "PBEsol": -0.02, "RPBE": -0.01}}, "by_coverage": [{"guests_per_nm2": 1.51, "guests'_spacing_along_their_rows_and_between_those_A": [8.8, 7.6], "doubts": ["Some of these results are doubtful; see the notes after them."], "results": {"r²SCAN": {"specific_resistance_fOhm_m2": 0.247, "conductance_per_fOhm_m2": 0.8753, "perfect_crystal's_ballistic_conductance_per_fOhm_m2": 1.12, "percent_of_channels_reflected": 21.6, "program's_estimate_of_the_k_sum's_error_in_the_conductance_percent": 0.4}, "PBEsol": {"specific_resistance_fOhm_m2": 0.242, "conductance_per_fOhm_m2": 0.8778, "perfect_crystal's_ballistic_conductance_per_fOhm_m2": 1.11, "percent_of_channels_reflected": 21.2, "program's_estimate_of_the_k_sum's_error_in_the_conductance_percent": 0.4}, "LAK": {"specific_resistance_fOhm_m2": 0.252, "conductance_per_fOhm_m2": 0.8703, "perfect_crystal's_ballistic_conductance_per_fOhm_m2": 1.11, "percent_of_channels_reflected": 21.9, "program's_estimate_of_the_k_sum's_error_in_the_conductance_percent": 0.4}}, "clean_boundary's_specific_resistance_fOhm_m2": {"r²SCAN": 0.0251, "PBEsol": 0.0267, "LAK": 0.0257}, "added_resistance_fOhm_m2": {"r²SCAN": 0.222, "PBEsol": 0.215, "LAK": 0.226}, "added_as_percent_of_the_clean": {"r²SCAN": 883, "PBEsol": 808, "LAK": 880}, "agreement": "All 3 methods with a value have it raise the resistance, by 808% to 883%.", "in_r²SCAN": {"guest's_neighbours_within_1.25_times_its_shortest_bonds_A": {"Cu": [2.52, 2.52, 2.52, 2.56, 2.56, 2.56, 2.56, 2.56, 2.56, 2.61, 2.61, 2.62]}, "widening_over_the_clean_boundary_A": 0.03, "grains'_slide_from_the_start_A": 0.0, "largest_change_in_a_distance_under_3.5_A_from_the_start_A": 0.01, "guest's_Bader_charge_e": -0.75}, "notes_on_the_results": {"doubts": ["In r²SCAN and PBEsol and LAK this cell or the clean one lacks the second, refined self-consistent run, so their difference is less sure."]}}, {"guests_per_nm2": 3.01, "guests'_spacing_along_their_rows_and_between_those_A": [5.1, 6.6], "doubts": ["Some of these results are doubtful; see the notes after them."], "results": {"r²SCAN": {"specific_resistance_fOhm_m2": 0.387, "conductance_per_fOhm_m2": 0.7788, "perfect_crystal's_ballistic_conductance_per_fOhm_m2": 1.12, "percent_of_channels_reflected": 30.2, "program's_estimate_of_the_k_sum's_error_in_the_conductance_percent": 0.4}, "PBEsol": {"specific_resistance_fOhm_m2": 0.365, "conductance_per_fOhm_m2": 0.7916, "perfect_crystal's_ballistic_conductance_per_fOhm_m2": 1.11, "percent_of_channels_reflected": 28.9, "program's_estimate_of_the_k_sum's_error_in_the_conductance_percent": 0.3}, "LAK": {"specific_resistance_fOhm_m2": 0.409, "conductance_per_fOhm_m2": 0.7652, "perfect_crystal's_ballistic_conductance_per_fOhm_m2": 1.11, "percent_of_channels_reflected": 31.3, "program's_estimate_of_the_k_sum's_error_in_the_conductance_percent": 0.4}}, "clean_boundary's_specific_resistance_fOhm_m2": {"r²SCAN": 0.0251, "PBEsol": 0.0267, "LAK": 0.0257}, "added_resistance_fOhm_m2": {"r²SCAN": 0.362, "PBEsol": 0.339, "LAK": 0.384}, "added_as_percent_of_the_clean": {"r²SCAN": 1442, "PBEsol": 1271, "LAK": 1495}, "agreement": "All 3 methods with a value have it raise the resistance, by 1271% to 1495%.", "in_r²SCAN": {"guest's_neighbours_within_1.25_times_its_shortest_bonds_A": {"Cu": [2.52, 2.54, 2.54, 2.55, 2.55, 2.55, 2.55, 2.57, 2.57, 2.6, 2.6, 2.61]}, "widening_over_the_clean_boundary_A": 0.09, "grains'_slide_from_the_start_A": 0.01, "largest_change_in_a_distance_under_3.5_A_from_the_start_A": 0.07, "guest's_Bader_charge_e": -0.74}, "notes_on_the_results": {"doubts": ["In r²SCAN and PBEsol and LAK this cell or the clean one lacks the second, refined self-consistent run, so their difference is less sure."]}}, {"guests_per_nm2": 6.02, "guests'_spacing_along_their_rows_and_between_those_A": [4.4, 3.8], "doubts": ["Some of these results are doubtful; see the notes after them."], "results": {"r²SCAN": {"specific_resistance_fOhm_m2": 0.573, "conductance_per_fOhm_m2": 0.6808, "perfect_crystal's_ballistic_conductance_per_fOhm_m2": 1.12, "percent_of_channels_reflected": 39.0, "program's_estimate_of_the_k_sum's_error_in_the_conductance_percent": 0.5}, "PBEsol": {"specific_resistance_fOhm_m2": 0.501, "conductance_per_fOhm_m2": 0.7156, "perfect_crystal's_ballistic_conductance_per_fOhm_m2": 1.12, "percent_of_channels_reflected": 35.9, "program's_estimate_of_the_k_sum's_error_in_the_conductance_percent": 0.6}, "LAK": {"specific_resistance_fOhm_m2": 0.636, "conductance_per_fOhm_m2": 0.6527, "perfect_crystal's_ballistic_conductance_per_fOhm_m2": 1.12, "percent_of_channels_reflected": 41.5, "program's_estimate_of_the_k_sum's_error_in_the_conductance_percent": 0.6}}, "clean_boundary's_specific_resistance_fOhm_m2": {"r²SCAN": 0.0251, "PBEsol": 0.0267, "LAK": 0.0257}, "added_resistance_fOhm_m2": {"r²SCAN": 0.548, "PBEsol": 0.475, "LAK": 0.611}, "added_as_percent_of_the_clean": {"r²SCAN": 2182, "PBEsol": 1781, "LAK": 2378}, "agreement": "All 3 methods with a value have it raise the resistance, by 1781% to 2378%.", "in_r²SCAN": {"guest's_neighbours_within_1.25_times_its_shortest_bonds_A": {"Cu": [2.53, 2.53, 2.53, 2.53, 2.53, 2.53, 2.55, 2.55, 2.55, 2.66, 2.66, 2.66]}, "widening_over_the_clean_boundary_A": 0.16, "grains'_slide_from_the_start_A": 0.01, "largest_change_in_a_distance_under_3.5_A_from_the_start_A": 0.09, "guest's_Bader_charge_e": -0.72}, "notes_on_the_results": {"doubts": ["In r²SCAN and PBEsol and LAK this cell or the clean one lacks the second, refined self-consistent run, so their difference is less sure."]}}], "the_boundary": {"about": "In r²SCAN, for the clean boundary in the periodic bicrystal. A bond joins atoms within 3.05 Å. An atom is disturbed if its neighbours lie, as a root mean square, over a tenth of the shortest bond from their places in either grain. So small an energy is sensitive to the k-points. ", "lattice_constants_A": [3.576, 3.576, 3.576], "energy_J_m2": 0.024, "excess_volume_A3_per_A2": 0.0, "repeat's_area_A2": 5.5, "the_boundary's_plane_is": "a mirror", "disturbed_atoms_per_nm2": 18.1, "net_bonds_missing_per_nm2": 0.0, "shortest_distances_A": {"bicrystal": {"Cu–Cu": 2.53}, "bulk": {"Cu–Cu": 2.53}}}, "structure_at_6.02_guests_per_nm2": {"guest's_place_among_the_atoms_between_counted_from_0": 11, "repeat_in_the_plane_A": [[3.7926, 2.1896, 0.0], [-3.7926, 2.1896, 0.0]], "lower_crystal": {"fills_the_heights_below_A": 3.085, "vectors_A": [[1.2642, -2.1896, 0.0], [2.5284, 0.0, 0.0], [1.2642, -0.7299, 2.0644]], "atoms_A": [["Cu", -0.008, 2.196, 6.182]]}, "atoms_between_A": [["Cu", -1.273, 2.926, 4.117], ["Cu", 1.256, 2.926, 4.116], ["Cu", -0.009, 0.736, 4.116], ["Cu", -0.011, 2.198, 6.179], ["Cu", -2.535, 2.198, 6.18], ["Cu", 2.52, 2.194, 6.18], ["Cu", -1.273, 1.457, 8.23], ["Cu", -0.001, 3.661, 8.231], ["Cu", 1.246, 1.472, 8.23], ["Cu", 1.255, 2.927, 10.372], ["Cu", -0.01, 0.737, 10.372], ["S", -1.273, 2.926, 10.446], ["Cu", -2.546, 2.192, 12.535], ["Cu", 2.519, 2.206, 12.536], ["Cu", -0.001, 2.192, 12.535], ["Cu", 1.255, 2.927, 14.582], ["Cu", -0.009, 0.737, 14.582], ["Cu", -1.274, 2.927, 14.6], ["Cu", -0.008, 3.658, 16.652], ["Cu", 1.253, 1.468, 16.652], ["Cu", -1.273, 1.465, 16.652], ["Cu", -2.536, 2.198, 18.715], ["Cu", -0.011, 2.198, 18.715], ["Cu", 2.519, 2.195, 18.715], ["Cu", -1.274, 2.927, 20.781], ["Cu", -0.009, 0.737, 20.777], ["Cu", 1.255, 2.927, 20.777]], "upper_crystal": {"fills_the_heights_above_A": 21.81, "vectors_A": [[-1.2642, 2.1896, 0.0], [-2.5284, 0.0, 0.0], [-1.2642, 0.7299, 2.0644]], "atoms_A": [["Cu", -0.01, 2.197, 18.713]]}}, "notes_on_the_results": {"doubts": ["In r²SCAN the guest hardly binds to this boundary, if at all, so it wouldn't gather there. Its site lies 2.0 Å from the plane."]}, "run_times": ["r²SCAN relaxation between two leads, in our DFT code, 2 runs (15 to 45 atoms): 8 to 87 s each on 16 vCPUs (AMD EPYC).", "r²SCAN relaxation of a bicrystal and its third vector, in our DFT code (144 atoms): 100 s on 32 vCPUs (Intel Xeon).", "r²SCAN relaxation of a bicrystal and its third vector, in our DFT code (144 atoms): 11 s on one H200.", "r²SCAN relaxation between two leads, in our DFT code (180 atoms): 20 s on one H100.", "r²SCAN transmission in our DFT code, 2 runs (138 to 276 atoms): 110 to 279 s each on one H100.", "PBEsol transmission in our DFT code, 2 runs (138 to 276 atoms): 98 to 211 s each on one H100.", "LAK transmission in our DFT code, 2 runs (138 to 276 atoms): 115 to 424 s each on one H100.", "r²SCAN transmission in our DFT code, 2 runs (23 to 69 atoms): 49 to 1,554 s each on 16 vCPUs (AMD EPYC).", "PBEsol transmission in our DFT code, 2 runs (23 to 69 atoms): 35 to 538 s each on 16 vCPUs (AMD EPYC, Intel Xeon).", "LAK transmission in our DFT code, 2 runs (23 to 69 atoms): 79 to 599 s each on 16 vCPUs (AMD EPYC, Intel Xeon).", "r²SCAN relaxation of a bicrystal and its third vector, in our DFT code, 4 runs (36 to 72 atoms): 10 to 63 s each on 16 vCPUs (AMD EPYC).", "r²SCAN relaxation between two leads, in our DFT code (90 atoms): 87 s on 32 vCPUs (AMD EPYC)."]}